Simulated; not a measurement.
{"formula": "Y8CTe3Se3", "space_group": "R-3m", "property": "plasma frequency and Fermi velocity", "method": {"name": "r²SCAN+rVV10", "program": "The DFT code and BoltzTraP2 26.3.1", "known_error": "In our tests on 28 metals, its plasma frequencies missed the measured ones by 13% in the median and were mostly too high, most of all in the magnets Fe and FeSn, at 1.7 and 2.6 times the measured."}, "notes": ["BoltzTraP2 interpolated the bands from 417 irreducible k-points. The sums over the Fermi surface are at 300 K, without spin–orbit coupling. The plasma frequency is Drude's, unscreened. All electrons are taken to have one mean free path λ, which isn't calculated. Correlations that make electrons heavier are left out."], "structure": {"cell": {"a": 8.173, "c": 20.948}, "sites": [["Y", "6c", 0, 0, 0.2616], ["Y", "18h", 0.1469, 0.8531, 0.0662], ["C", "3a", 0, 0, 0], ["Te", "9d", 0.5, 0, 0.5], ["Se", "9e", 0.5, 0, 0]], "relaxed_in": "r²SCAN+rVV10", "starting_structure": "a calculated one from the Alexandria database"}, "values": {"plasma_frequency_eV": 2.46, "rms_fermi_velocity_1e5_m_per_s": 3.66, "resistivity_times_mean_free_path_1e-16_ohm_m2": 31.6, "lowest_plasma_frequency_eV": 1.91, "highest_plasma_frequency_eV": 2.69, "resistivity_times_mean_free_path_along_best_axis_1e-16_ohm_m2": 26.6, "resistivity_times_mean_free_path_along_worst_axis_1e-16_ohm_m2": 50.2}, "ground_state": {"method": "r²SCAN+rVV10", "program": "dft", "energy_above_hull_meV_per_atom": 78, "magnetic_order": "none"}, "notes_on_the_results": {"notes": ["The plasma frequency is 2.69 eV in the ab plane and 1.91 along c, with a root mean square of 2.46. On their own k-mesh, these sums have 0.46 states per eV and atom at the Fermi level.", "The resistivity times λ is 26.6 × 10⁻¹⁶ Ω m² in the ab plane and 50.2 along c, with a harmonic mean of 31.6."]}, "run_times": {"this_property": ["r²SCAN+rVV10 single point with band energies, 7 runs (15 atoms, 5×5×5 k-mesh): from 15 s (bands at 32 k-points) to 56 s (bands at 320 k-points) on 16 vCPUs, summing to 4.1 min.", "BoltzTraP2, band interpolation and Boltzmann transport, 4 runs (15 atoms, 6 bands): from 2 s (32 irreducible k-points) to 3 s (417 irreducible k-points) on 4 vCPUs (AMD EPYC), summing to 11 s.", "Together these used 66 vCPU-minutes."]}}